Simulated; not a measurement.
{"material": "amorphous SiO₂/largely crystalline HfO₂ with an oxide layer of 75% La and 25% Sn", "family": "dipole layers between amorphous silica and largely crystalline hafnia", "design": {"dopant": "Sn", "codopant": "La", "share": 75}, "added_cations_1e14_per_cm2": {"La": 5.44, "Sn": 1.81}, "method": "Learned potentials made this structure. NEP89 quenched the two films, and PET-MAD relaxed them, and then, with every mass set to 25 u, melted the middle of the stack at 5000 K, held it at 3200 K for 4.5 ps, cooled it to 1400 K in 9 ps and then to 100 K, and relaxed it. r²SCAN at 500 eV (PAW, Γ point, dipole correction) then relaxed it for up to 12 steps, towards 0.12 eV/Å. Atoms tagged 0 stayed where the potentials put them, and those tagged 2 moved as one body. The undoped stacks' and crystalline oxides' values were calculated beforehand in the DFT code, with the same PAW files. A threshold shift is the vacuum step of a blank, which is the same stack with a layer of HfO₂, less this stack's.", "check_against_measurements": "This method missed its check: for six elements, differences between mean shifts were 0.32 V off, where 0.25 was allowed and predicting no change gives 0.44. That supports a large change's direction, and not its size. The other quantities are unchecked. No measured shift was compared for Sn.", "limits": "There is no silicon channel, gate metal or fixed charge, and the layer was put at the interface by hand. The potentials have no explicit long-range electrostatics. PET-MAD's energies favour large dipoles more than r²SCAN's do, so it probably exaggerates differences between layers. The slab's free faces can set its gap. The melt's height is fixed by an assumed volume for each oxide, which the added thickness mostly repeats.", "note": "This is one small glass. Its step scatters from glass to glass by 0.6 to 1.2 V, depending on the layer, so only the mean of many is a prediction. A state's shares are as the DFT code divides it among the atoms, and another division would give other shares.", "zero_of_the_shifts": "The blank only adds HfO₂ to HfO₂, which should shift nothing, yet its vacuum step lies 0.26 ± 0.05 V from that of the stack with no layer, for an unknown cause. So the zero of these shifts is unsure by about that much, and those from the blank were mostly more negative than the measured ones.", "threshold_shift_of_all_cells_V": {"mean": -0.511, "standard_error": 0.065, "cells": 123, "mean_from_the_stack_with_no_layer": -0.237}, "r2SCAN": {"vacuum_step_hafnia_less_silica_eV": -0.563, "slab_gap_eV": 3.587, "highest_filled_state_shares": {"O": 0.95, "Si": 0.0, "Hf": 0.05, "Sn": 0.0, "La": 0.0}, "lowest_empty_state_shares": {"O": 0.58, "Si": 0.02, "Hf": 0.09, "Sn": 0.23, "La": 0.08}, "threshold_shift_V": -0.444, "largest_force_left_eV_per_angstrom": 0.349, "dopants": {"La": {"effective_coordination_number": 5.86, "oxygen_bond_angstrom": 2.446, "share_of_its_oxygens_on_Si": 0.31, "share_of_its_oxygens_on_Hf": 0.72}, "Sn": {"effective_coordination_number": 5.25, "oxygen_bond_angstrom": 2.037, "share_of_its_oxygens_on_Si": 0.44, "share_of_its_oxygens_on_Hf": 0.33}}, "Si_O_Si_bridges": 42, "oxygens_on_one_Si": 12, "O_O_bonds": 0}, "structure_from_the_learned_potentials": {"cell_angstrom": [10.5, 10.5, 29.0], "elements": "O Si O Si O O O O O O Si O Si O O O O Si O Si O O O Si O O Si O O O O Si Si Si O O Si O Si O O O O O O O Si Si Si O Si O Si Si O Si O O O O Si O Si Si O O O O O O Si O O Hf O O Hf Hf Hf Hf O Hf O O Hf O Hf Hf Hf Hf O Hf O O O Hf O O Hf Hf O O O O O O O O O O O Hf Hf O O O O O Hf O Hf Hf O Hf Hf O O O Hf O O O O O O O Hf O O O O O O O Sn Sn La O O O O O O La O O O La O La La O O La O", "tags": "011100111010010010100100011001100000111000110001110100000111101111111011211212222112122221111221122112222122121211212221211211122221121111121211111111111111111111111", "positions_angstrom": [[3.092, 1.121, 7.451], [1.017, 9.215, 10.164], [5.182, 5.627, 9.877], [7.402, 9.085, 11.181], [2.183, 6.984, 5.66], [3.866, 6.94, 7.7], [1.468, 1.986, 9.64], [10.208, 8.464, 9.497], [0.132, 2.484, 11.931], [9.058, 6.115, 8.369], [4.974, 5.306, 11.488], [5.565, 9.463, 7.293], [1.804, 0.98, 8.416], [0.226, 6.057, 10.399], [3.583, 2.873, 5.637], [0.832, 9.074, 6.298], [6.753, 1.8, 9.589], [8.568, 6.41, 6.859], [1.95, 9.96, 9.065], [7.041, 9.083, 7.854], [3.903, 4.361, 7.934], [2.872, 5.197, 14.883], [1.005, 6.893, 7.972], [4.42, 4.039, 6.42], [9.868, 6.897, 5.969], [8.842, 9.098, 11.998], [6.199, 1.432, 11.04], [9.535, 0.22, 5.29], [8.294, 2.97, 7.92], [3.747, 9.432, 12.965], [6.504, 8.068, 12.04], [8.001, 0.454, 5.823], [0.483, 0.132, 6.025], [3.167, 1.306, 5.846], [6.786, 10.088, 5.085], [8.024, 4.979, 6.236], [1.706, 6.417, 11.0], [6.933, 2.431, 12.128], [9.4, 9.549, 13.522], [7.524, 7.674, 7.101], [7.779, 2.079, 5.644], [0.487, 0.898, 7.472], [7.246, 8.946, 9.524], [8.67, 4.049, 13.133], [7.997, 10.326, 7.352], [5.934, 3.531, 6.626], [3.774, 6.914, 6.056], [8.21, 2.541, 9.436], [3.966, 2.497, 12.446], [4.322, 6.525, 12.303], [7.532, 3.424, 6.568], [4.625, 1.543, 11.265], [3.947, 5.738, 8.807], [5.308, 9.598, 5.696], [4.627, 8.132, 5.344], [0.841, 7.464, 6.448], [4.285, 0.281, 5.278], [8.246, 3.835, 10.425], [6.709, 0.017, 11.581], [0.618, 10.477, 11.147], [0.276, 1.524, 10.683], [4.343, 5.45, 5.592], [10.306, 6.868, 9.076], [7.632, 3.916, 11.922], [9.365, 1.501, 9.868], [6.489, 5.036, 12.048], [4.055, 3.982, 11.789], [2.729, 5.84, 9.89], [0.516, 9.496, 13.748], [1.712, 0.873, 5.213], [1.506, 5.453, 14.021], [0.56, 4.151, 14.304], [3.657, 3.125, 21.908], [6.506, 1.273, 18.097], [4.555, 0.62, 17.705], [8.857, 8.372, 23.863], [6.305, 4.543, 18.454], [10.154, 3.12, 23.491], [2.243, 8.373, 22.39], [4.906, 3.121, 23.492], [6.378, 10.121, 22.101], [3.972, 9.601, 16.57], [8.683, 8.722, 14.745], [8.906, 6.62, 21.905], [2.277, 10.488, 13.617], [8.857, 1.374, 23.863], [10.154, 6.62, 23.491], [10.155, 10.12, 23.492], [7.491, 1.371, 22.387], [1.179, 4.766, 18.381], [0.006, 0.093, 19.409], [1.866, 10.22, 19.549], [9.431, 8.17, 18.393], [8.906, 10.12, 21.906], [3.608, 8.374, 23.866], [4.052, 6.37, 16.096], [5.649, 6.868, 14.957], [3.608, 4.878, 23.867], [2.242, 4.874, 22.391], [3.616, 3.238, 19.797], [1.799, 8.063, 11.011], [0.798, 4.871, 23.913], [3.608, 1.374, 23.865], [8.857, 4.872, 23.864], [1.129, 6.623, 22.102], [7.781, 8.239, 20.339], [8.908, 3.121, 21.904], [6.051, 8.37, 23.911], [4.882, 4.994, 19.755], [6.379, 3.12, 22.102], [4.823, 7.851, 17.451], [4.905, 10.12, 23.492], [5.059, 8.001, 13.366], [10.116, 5.064, 19.713], [6.05, 1.371, 23.914], [3.128, 0.455, 15.314], [1.128, 3.121, 22.104], [1.129, 10.123, 22.103], [7.492, 4.871, 22.387], [2.437, 6.301, 17.692], [2.241, 1.372, 22.391], [8.747, 6.625, 19.556], [0.628, 1.526, 15.311], [7.491, 8.372, 22.388], [8.628, 9.932, 19.53], [10.488, 2.901, 18.355], [8.847, 2.949, 15.444], [3.657, 10.122, 21.907], [4.905, 6.62, 23.491], [6.378, 6.62, 22.1], [3.657, 6.624, 21.907], [3.013, 8.05, 15.445], [7.902, 1.369, 20.087], [0.799, 8.371, 23.915], [10.373, 5.643, 17.055], [2.552, 1.488, 20.231], [8.975, 3.251, 19.776], [7.638, 4.789, 20.214], [2.215, 9.532, 17.717], [0.799, 1.37, 23.915], [0.5, 6.607, 14.593], [6.05, 4.87, 23.913], [2.643, 3.374, 17.999], [5.663, 9.571, 15.249], [10.055, 2.469, 13.794], [9.833, 1.846, 16.804], [9.092, 5.3, 15.22], [6.18, 1.988, 16.253], [4.806, 2.439, 13.84], [2.195, 8.422, 20.292], [6.814, 9.802, 18.487], [8.569, 0.492, 17.417], [8.963, 0.67, 13.647], [6.667, 1.025, 14.335], [7.464, 6.219, 18.01], [1.769, 5.735, 12.448], [7.799, 3.156, 18.136], [3.877, 2.643, 16.092], [5.076, 4.764, 16.878], [0.826, 7.884, 16.54], [3.865, 7.002, 19.559], [2.544, 1.796, 12.788], [5.403, 2.679, 19.049], [7.163, 8.336, 16.681], [2.3, 4.826, 20.179]]}, "structure_after_r2SCAN": {"cell_angstrom": [10.5, 10.5, 29.0], "elements": "O Si O Si O O O O O O Si O Si O O O O Si O Si O O O Si O O Si O O O O Si Si Si O O Si O Si O O O O O O O Si Si Si O Si O Si Si O Si O O O O Si O Si Si O O O O O O Si O O Hf O O Hf Hf Hf Hf O Hf O O Hf O Hf Hf Hf Hf O Hf O O O Hf O O Hf Hf O O O O O O O O O O O Hf Hf O O O O O Hf O Hf Hf O Hf Hf O O O Hf O O O O O O O Hf O O O O O O O Sn Sn La O O O O O O La O O O La O La La O O La O", "tags": "011100111010010010100100011001100000111000110001110100000111101111111011211212222112122221111221122112222122121211212221211211122221121111121211111111111111111111111", "positions_angstrom": [[3.092, 1.121, 7.451], [1.024, 9.185, 10.132], [5.203, 5.755, 9.832], [7.307, 9.071, 11.152], [2.183, 6.984, 5.66], [3.866, 6.94, 7.7], [1.469, 1.978, 9.649], [10.196, 8.484, 9.465], [-0.002, 2.377, 11.986], [9.058, 6.115, 8.369], [4.926, 5.378, 11.421], [5.565, 9.463, 7.293], [1.804, 0.98, 8.416], [0.174, 6.044, 10.352], [3.583, 2.873, 5.637], [0.832, 9.074, 6.298], [6.803, 1.68, 9.51], [8.568, 6.41, 6.859], [1.95, 9.951, 9.047], [7.041, 9.083, 7.854], [3.903, 4.361, 7.934], [2.628, 5.282, 14.691], [1.005, 6.893, 7.972], [4.42, 4.039, 6.42], [9.868, 6.897, 5.969], [8.764, 9.102, 11.923], [6.153, 1.391, 10.94], [9.535, 0.22, 5.29], [8.294, 2.97, 7.92], [3.682, 9.561, 12.474], [6.428, 8.036, 11.993], [8.001, 0.454, 5.823], [0.483, 0.132, 6.025], [3.167, 1.306, 5.846], [6.786, 10.088, 5.085], [8.024, 4.979, 6.236], [1.664, 6.352, 10.935], [6.85, 2.428, 12.017], [9.258, 9.574, 13.44], [7.524, 7.674, 7.101], [7.779, 2.079, 5.644], [0.487, 0.898, 7.472], [7.209, 8.933, 9.499], [8.595, 4.038, 13.015], [7.997, 10.326, 7.352], [5.934, 3.531, 6.626], [3.774, 6.914, 6.056], [8.224, 2.475, 9.41], [3.87, 2.558, 12.14], [4.224, 6.56, 12.246], [7.532, 3.424, 6.568], [4.583, 1.595, 11.008], [3.947, 5.738, 8.807], [5.308, 9.598, 5.696], [4.627, 8.132, 5.344], [0.841, 7.464, 6.448], [4.285, 0.281, 5.278], [8.192, 3.805, 10.347], [6.59, -0.014, 11.554], [0.682, 10.45, 11.16], [0.286, 1.513, 10.7], [4.343, 5.45, 5.592], [10.288, 6.886, 9.054], [7.548, 3.909, 11.82], [9.406, 1.466, 9.834], [6.423, 5.041, 12.0], [3.991, 4.042, 11.498], [2.693, 5.811, 9.827], [0.379, 9.52, 13.666], [1.712, 0.873, 5.213], [1.249, 5.386, 13.838], [0.468, 4.042, 14.319], [3.092, 3.506, 21.498], [5.882, 1.539, 17.919], [3.846, 0.76, 17.65], [8.293, 8.753, 23.452], [5.791, 4.846, 18.118], [9.59, 3.502, 23.081], [1.678, 8.754, 21.98], [4.342, 3.502, 23.082], [5.813, 10.502, 21.69], [3.65, 9.853, 16.206], [8.643, 8.679, 14.676], [8.342, 7.001, 21.495], [2.164, 10.479, 13.144], [8.292, 1.755, 23.452], [9.589, 7.001, 23.08], [9.591, 10.501, 23.081], [6.927, 1.752, 21.977], [0.682, 5.097, 17.999], [-0.381, 0.509, 18.452], [1.548, 10.625, 18.867], [8.892, 8.521, 18.025], [8.342, 10.501, 21.495], [3.044, 8.755, 23.456], [3.748, 6.596, 15.81], [5.496, 7.04, 14.827], [3.043, 5.259, 23.456], [1.677, 5.255, 21.981], [3.068, 3.592, 19.408], [1.76, 8.007, 10.984], [0.234, 5.252, 23.503], [3.043, 1.755, 23.455], [8.293, 5.254, 23.453], [0.564, 7.004, 21.692], [7.286, 8.591, 19.953], [8.343, 3.502, 21.494], [5.486, 8.751, 23.5], [4.304, 5.371, 19.312], [5.815, 3.502, 21.692], [4.411, 8.099, 17.136], [4.341, 10.501, 23.082], [4.88, 8.163, 13.226], [9.604, 5.436, 19.338], [5.485, 1.752, 23.503], [2.893, 0.623, 14.84], [0.564, 3.502, 21.693], [0.564, 10.504, 21.692], [6.928, 5.252, 21.977], [2.018, 6.565, 17.236], [1.676, 1.753, 21.981], [8.25, 6.961, 19.211], [0.365, 1.507, 15.401], [6.927, 8.753, 21.977], [8.127, 10.237, 19.1], [9.956, 3.293, 18.045], [8.55, 2.918, 15.336], [3.092, 10.503, 21.497], [4.34, 7.001, 23.081], [5.813, 7.002, 21.69], [3.093, 7.005, 21.496], [2.902, 8.258, 14.866], [7.454, 1.697, 19.68], [0.235, 8.752, 23.504], [9.895, 6.028, 16.711], [1.96, 1.865, 19.814], [8.437, 3.64, 19.396], [7.102, 5.174, 19.844], [1.818, 9.636, 17.147], [0.235, 1.751, 23.505], [0.177, 6.544, 14.188], [5.485, 5.251, 23.503], [2.117, 3.683, 17.606], [5.417, 9.787, 14.931], [9.873, 2.433, 13.839], [9.523, 1.774, 16.824], [8.675, 5.379, 15.001], [5.454, 2.178, 16.1], [4.624, 2.593, 13.571], [1.618, 8.928, 19.836], [6.246, 10.082, 18.287], [7.864, 0.705, 17.008], [8.781, 0.652, 13.591], [6.504, 1.353, 14.341], [7.004, 6.481, 17.638], [1.688, 5.53, 12.296], [7.233, 3.452, 17.806], [3.261, 2.948, 15.619], [4.649, 4.914, 16.498], [0.428, 8.146, 15.925], [3.263, 7.375, 19.152], [2.453, 1.836, 12.415], [4.883, 2.992, 18.86], [6.835, 8.543, 16.427], [1.748, 5.203, 19.774]]}, "run_times": ["melt and quench of 2 cells with the learned potential PET-MAD, 64 runs (165 atoms): 2,073 to 5,273 s each on 4 vCPUs (AMD EPYC, Intel Xeon).", "r²SCAN relaxation, 128 runs (165 atoms): 131 to 2,076 s each on 16 vCPUs (AMD EPYC, Intel Xeon).", "HSE06 single point, 4 runs (165 atoms): 405 to 463 s each on 16 vCPUs (AMD EPYC)."]}